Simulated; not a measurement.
{"formula": "Sc3Fe2Ge4", "space_group": "P-1", "property": "plasma frequency and Fermi velocity", "method": {"name": "r²SCAN", "program": "The DFT code and BoltzTraP2 26.3.1", "known_error": "In our tests on 28 metals, its plasma frequencies missed the measured ones by 13% in the median and were mostly too high, most of all in the magnets Fe and FeSn, at 1.7 and 2.6 times the measured."}, "notes": ["BoltzTraP2 interpolated the bands from 964 irreducible k-points. The sums over the Fermi surface are at 300 K, without spin–orbit coupling. The plasma frequency is Drude's, unscreened. All electrons are taken to have one mean free path λ, which isn't calculated. Correlations that make electrons heavier are left out.", "These are the figures of the magnetic order that is given, and can change much with that order.", "The remaining notes are on the crystal's structure and ground state.", "r²SCAN puts the magnetic metals Cr, Fe and Co too low in energy beside many of their compounds, so one that has been made can seem unstable, most of all where that element is among its competing phases.", "r²SCAN can give a metal moments that are too large, or that the real one lacks, and can choose the wrong order."], "caution": "The crystal's structure or ground state is in some doubt; see the notes after the results.", "values": {"plasma_frequency_eV": 1.89, "rms_fermi_velocity_1e5_m_per_s": 2.43, "resistivity_times_mean_free_path_1e-16_ohm_m2": 35.3, "lowest_plasma_frequency_eV": 1.67, "highest_plasma_frequency_eV": 2.11, "resistivity_times_mean_free_path_along_best_axis_1e-16_ohm_m2": 29.4, "resistivity_times_mean_free_path_along_worst_axis_1e-16_ohm_m2": 44.3}, "structure": {"cell": {"a": 3.947, "b": 5.659, "c": 7.779, "alpha": 108.16, "beta": 90.46, "gamma": 109.4}, "sites": [["Sc", "1a", 0, 0, 0], ["Sc", "2i", 0.3674, 0.7482, 0.305], ["Fe", "2i", 0.3365, 0.6037, 0.6183], ["Ge", "2i", 0.0568, 0.1502, 0.3914], ["Ge", "2i", 0.2996, 0.5901, 0.9248]], "relaxed_in": "r²SCAN", "starting_structure": "a calculated one from the Alexandria database"}, "ground_state": {"method": "r²SCAN", "program": "dft", "energy_above_hull_meV_per_atom": 42, "magnetic_order": "antiferromagnetic"}, "notes_on_the_results": {"notes": ["The plasma frequency is 2.11 eV at 5° from [1−11], 1.86 at 20° from the normal to the bc plane and 1.67 at 16° from [011], with a root mean square of 1.89. On their own k-mesh, these sums have 0.40 states per eV and atom at the Fermi level.", "The resistivity times λ is 29.4 × 10⁻¹⁶ Ω m² at 3° from [1−11], 35.2 at 20° from the normal to the bc plane and 44.3 at 13° from [011], with a harmonic mean of 35.3.", "The remaining notes are on the crystal's structure and ground state.", "The crystal's relaxation began in space group C2/m with 9 atoms in the primitive cell, and didn't keep that symmetry.", "Against the structure on which the magnetic orders were first compared, the lowest one's relaxation strains the crystal by up to 2.8% and shifts atoms by up to 0.14 Å."]}, "run_times": {"this_property": ["r²SCAN single point with band energies, 6 runs (18 atoms, 324 k-points, spin-polarised): from 75 s (bands at 122 k-points) to 2.3 min (bands at 320 k-points) on 16 vCPUs (AMD EPYC), summing to 11 min.", "BoltzTraP2, band interpolation and Boltzmann transport, 3 runs (18 atoms, 14 bands): from 3 s (122 irreducible k-points) to 6 s (964 irreducible k-points) on 4 vCPUs (AMD EPYC), summing to 12 s.", "Together these used 3.0 vCPU-hours."]}}